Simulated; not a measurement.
{"step": "CHOH* → HCO* + H*", "face": "Ru(10-11)", "about": "Part of a network of reactions for the thermal atomic layer deposition of Ru on itself. The slab was cut from the crystal at rev-vdW-DF2's lattice (a = 2.711, c = 4.276 Å), and is 6.5 Å thick, with its lowest 50% of atoms held. In rev-vdW-DF2 its surface energy is 10% above that of the lowest face that was tried, (0001). In rev-vdW-DF2's tests of this slab with Cl, CO and an adatom, a finer k-mesh than the energies' moved an energy of adsorption by up to 0.02 eV (1.0%), a wider cell (where the site was the same) by 0.008 eV (0.4%), and more held layers by 0.09 eV (4.8%), where the percentages are of those energies' mean size.", "method": "Plane-wave PAW DFT in our DFT code. rev-vdW-DF2 made the structures and vibrations, from starts that learned potentials proposed, and r²SCAN+rVV10, optB88-vdW and RPBE are single points on those structures. optB88-vdW is close kin to rev-vdW-DF2, so their agreement shows little, and RPBE has no dispersion, so it binds large fragments too weakly. A star marks what is adsorbed. Each fragment is alone in its cell on a clean face, where a film that grows is crowded and rough. Energies are electronic, with no zero-point energy unless they say so. The slab is Ru56, with its lowest 28 atoms held, in a cell of 0.93 nm² by 22.5 Å, with a dipole correction. Its k-mesh is 2×2 shifted for structures and 3×3 for energies, which are extrapolated from a Gaussian smearing of 0.2 eV. Each energy had a search for lower electronic states. rev-vdW-DF2's also tested for a magnet, and the other methods have spin only where it found one. Wavenumbers are with the slab held still, so by the reduced mass the stretch of a bond to one of its atoms is too low, by up to about half where that atom is much the lighter. Reactants and products are each at their lowest found, and apart, from runs that aren't among those timed here. Atoms count as bonded within 1.22 times the sum of their covalent radii plus 0.1 Å, and hollows of different stacking aren't told apart.", "search": "The learned potential PET-MAD began 18 scans and 40 guesses with the bonds half made, and refined the lowest, which it also tried at 24 other places. Another learned potential climbed from 32 copies of the lowest tops. DFT tried 4 of the lowest paths, and a lower one may exist. Moves between sites and conformers are taken to be faster than the step. One calculator jumped between all these structures, which is the likely cause of any warning on its trajectory's energy.", "known_errors": ["Against 15 barriers of small molecules on Ru, Rh, Ir and NiAl, derived from measurements (three are those of functionals that match molecular beams, one of them RPBE), the mean absolute error was 0.41 eV (46% of the mean size) in rev-vdW-DF2, 0.50 (55%) in r²SCAN+rVV10, 0.35 (39%) in optB88-vdW and 0.16 (18%) in RPBE. On average rev-vdW-DF2 put the 7 from the gas 0.56 eV (77%) too low, the 5 splittings on the surface 0.29 eV (31%) too low and the 3 recombinations 0.28 eV (22%) too high. In rev-vdW-DF2, 29 differences between them of over 0.2 eV (0.87 on average) were 58% off, and 86% had the right sign. So rev-vdW-DF2 missed our pass mark (0.2 eV and 25%, with differences under 50% off and 85% right in sign). RPBE met it. Trends between faces are barely tested. No measured case had a halogen, a precursor or a large ligand, or was on Mo or a silicide.", "A random 162 steps were searched again on PET-MAD alone, about three times as hard and from another seed. In rev-vdW-DF2 its top was over 0.1 eV lower (about 14% of a typical barrier) in 24, and that much higher in 11. Only 10 of the lower ones were converged saddles that lead to the products, and those were at most 0.5 eV lower.", "As a test of the program alone, VASP made r²SCAN+rVV10 single points on the same structures for 1099 steps of smaller fragments without spin. Its barriers differed from our DFT code's by a mean 0.004 eV (0.6% of their mean size), and by at most 0.03."], "outcome": "The top is a saddle that was converged on DFT's forces, with a negative curvature along its mode. DFT relaxations from its two sides gave the structures before and after it. Those could stop at 0.05 eV/Å, so either may be a shelf and no true minimum.", "top_above_the_reactants_eV": {"rev-vdW-DF2": 0.63, "r²SCAN+rVV10": 0.68, "optB88-vdW": 0.67, "RPBE": 0.76, "range": "0.13 eV, 19% of their mean size (0.05 eV without RPBE)"}, "reaction_energy_eV": {"rev-vdW-DF2": -1.01, "r²SCAN+rVV10": -1.11, "optB88-vdW": -0.98, "RPBE": -0.86, "range": "0.25 eV, 25% of their mean size (0.13 eV without RPBE)", "signs": "agree"}, "rates": {"about": "By transition-state theory, at kT/h over the highest in free energy of the top and the two sides, with no tunnelling, diffusion or count of equivalent paths. Where two fragments meet, a constant is per site, and is to be multiplied by both coverages. The adsorbate's atoms vibrate harmonically on a rigid slab, with imaginary modes and those under 50 cm⁻¹ raised to that, which understates the entropy of what is loosely bound.", "°C": [200, 300, 400], "forward": {"rev-vdW-DF2_zero_point_change_to_the_top_eV": -0.21, "rev-vdW-DF2_prefactor_over_the_top_at_300_°C_per_s": "9.9e+12", "log10_rate_constant_per_s": {"rev-vdW-DF2": [8.5, 9.3, 9.9], "r²SCAN+rVV10": [7.9, 8.9, 9.6], "optB88-vdW": [8.0, 8.9, 9.6], "RPBE": [7.1, 8.2, 9.0], "range": [1.4, 1.1, 0.9], "range_without_RPBE": [0.6, 0.4, 0.3]}}, "backward": {"rev-vdW-DF2_zero_point_change_to_the_top_eV": -0.08, "rev-vdW-DF2_prefactor_over_the_top_at_300_°C_per_s": "2.1e+13", "log10_rate_constant_per_s": {"rev-vdW-DF2": [-3.5, -0.5, 1.7], "r²SCAN+rVV10": [-5.0, -1.7, 0.6], "optB88-vdW": [-3.6, -0.6, 1.6], "RPBE": [-3.2, -0.3, 1.8], "range": [1.8, 1.4, 1.2], "range_without_RPBE": [1.5, 1.2, 1.1]}}}, "in_rev-vdW-DF2": {"apart": {"CHOH*": "C to 2 Ru; O to 1 Ru", "HCO*": "C to 2 Ru; O to 2 Ru", "H*": "H to 3 Ru"}, "along_the_path": {"before": {"eV_against_the_top_on_the_structures_mesh": -0.4, "parting_O3–H4_Å": 0.99, "bonded": "C to 2 Ru; O to 1 Ru"}, "top": {"eV_against_the_top_on_the_structures_mesh": 0.0, "parting_O3–H4_Å": 1.3, "bonded": "C to 2 Ru; O to 1 Ru; H to 1 Ru"}, "after": {"eV_against_the_top_on_the_structures_mesh": -1.39, "parting_O3–H4_Å": 2.51, "bonded": "C to 2 Ru; O to 2 Ru; H to 3 Ru"}}, "at_the_top": {"bonds_to_the_slab_Å": {"C1–Ru(s)": [2.06, 2.07], "O3–Ru(s)": [2.17], "H4–Ru(s)": [1.87]}, "own_bonds_Å": {"C1–H2": 1.11, "C1–O3": 1.4}, "bader_charge_e": -0.56, "bader_charges_e": {"C1": 0.12, "H2": 0.07, "O3": -0.94, "H4": 0.19}, "work_function_eV": {"clean": 5.2, "with_it": 5.07}, "d_band_centre_of_the_bonded_atoms_when_clean_eV": -1.38, "largest_move_of_a_slab_atom_Å": 0.12, "wavenumbers_cm-1": "1323i 162 240 317 390 474 550 645 920 1130 1167 2863", "structure_Å": "C1 0.00 0.00 1.38; H2 -0.51 0.14 2.36; O3 1.35 -0.30 1.59; H4 2.30 0.54 1.29; Ru(s) -0.80 -1.39 0.07; Ru(s) -0.73 1.42 0.08; Ru(s) 1.87 -1.36 -0.24; Ru(s) 1.90 1.40 -0.32"}}, "run_times": ["a search for a fragment's poses with the learned potential PET-MAD (60 atoms): 100 s on 16 vCPUs (Intel Xeon).", "a search for a step's saddles with the learned potential PET-MAD (60 atoms): 680 s on 16 vCPUs (AMD EPYC).", "rev-vdW-DF2 search for a saddle and its ends in our DFT code, with the learned potential PET-MAD choosing the steps, 2 runs (60 atoms): 291 to 1,238 s each on 16 vCPUs (AMD EPYC, Intel Xeon).", "rev-vdW-DF2 relaxation of a slab in our DFT code (56 atoms): 27 s on 16 vCPUs (AMD EPYC).", "rev-vdW-DF2 single point on a slab in our DFT code, with a search for lower electronic states, 3 runs (56 to 60 atoms): 19 to 218 s each on 16 vCPUs (AMD EPYC).", "r²SCAN+rVV10 single point on a slab in our DFT code, with a search for lower electronic states, 2 runs (56 to 60 atoms): 115 to 134 s each on 16 vCPUs (AMD EPYC).", "optB88-vdW single point on a slab in our DFT code, with a search for lower electronic states, 2 runs (56 to 60 atoms): 42 to 45 s each on 16 vCPUs (AMD EPYC).", "RPBE single point on a slab in our DFT code, with a search for lower electronic states, 2 runs (56 to 60 atoms): 62 to 65 s each on 16 vCPUs (Intel Xeon).", "searches for saddles and their ends with a learned potential, and not DFT (60 atoms): 11 s on one shared H100.", "rev-vdW-DF2 force constants of an adsorbate by finite differences in our DFT code (60 atoms): 300 s on 16 vCPUs (AMD EPYC)."]}